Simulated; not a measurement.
{"formula": "Ba4HfO6", "space_group": "R-3c", "property": "phonon spectrum", "method": {"name": "harmonic phonons by finite displacements in r²SCAN", "program": "The DFT code for the forces and phonopy 4.13 for the interpolation, with our own scripts for the force constants and sums", "known_error": "In our tests of r²SCAN on insulators without moments, the highest optical frequency at Γ, without any longitudinal shift, was typically 1.3% from the measured one (91 crystals) and the entropy at 298 K 1.2% (62), with nine in ten within about 6 and 4%, but one soft polar mode was 30% too low."}, "notes": ["The force constants are from frozen waves at 4 distinct wavevectors, on a superlattice that is at least 14 Å across.", "The LO–TO splitting is from Born charges and ε∞ found by perturbation theory with r²SCAN.", "The sums over the modes are given whether or not the crystal survives to each temperature, and leave out anharmonicity and thermal expansion.", "An instability between the calculated wavevectors could be missed, as could a weak one to a uniform strain.", "The Debye temperature is that of a Debye spectrum with the same mean frequency, and can lie far from the usual one, which rests on the sound waves.", "The dispersion's lines are in the reciprocal axes of the conventional cell, and run from Γ up to the wave that doubles the primitive cell. A point with * is interpolated, which is least sure for the lowest branches, and can make a real mode imaginary. At ζ = 0 the longitudinal modes have their shift for that direction.", "Wavevectors q are in the reciprocal axes of the conventional cell.", "The values leave out spin–orbit coupling.", "The remaining notes are on the crystal's structure and ground state.", "The gap in r²SCAN is typically 20 to 30% too narrow, by our tests."], "values": {"has_imaginary_modes": false, "highest_frequency_cm-1": 587, "optical_frequencies_at_gamma_cm-1": [47, 47, 64, 64, 72, 73, 73, 77, 78, 79, 79, 96, 103, 106, 106, 112, 112, 123, 125, 125, 130, 130, 140, 140, 149, 149, 177, 185, 187, 195, 211, 211, 223, 223, 228, 228, 236, 250, 266, 266, 288, 288, 317, 317, 331, 331, 335, 346, 360, 360, 362, 365, 365, 419, 419, 423, 423, 425, 442, 448, 448, 576, 583], "frequencies_at_zone_boundary_cm-1": {"q = (1/2, 0, 1/2)": [40, 40, 51, 51, 65, 65, 74, 74, 79, 79, 83, 83, 86, 86, 91, 91, 97, 97, 104, 104, 115, 115, 124, 124, 135, 135, 150, 150, 159, 159, 199, 199, 213, 213, 217, 217, 226, 226, 241, 241, 262, 262, 284, 284, 306, 306, 330, 330, 342, 342, 357, 357, 374, 374, 391, 391, 418, 418, 420, 420, 439, 439, 477, 477, 582, 582], "q = (0, 1/2, 1)": [43, 47, 55, 59, 61, 63, 64, 68, 73, 77, 79, 83, 83, 91, 95, 97, 98, 98, 112, 112, 119, 121, 127, 133, 134, 135, 137, 151, 153, 160, 173, 196, 196, 217, 218, 218, 226, 240, 243, 248, 255, 260, 277, 287, 299, 306, 326, 330, 346, 352, 358, 361, 370, 379, 390, 397, 400, 405, 415, 434, 452, 461, 461, 473, 579, 587], "q = (0, 0, 3/2)": [62, 62, 62, 62, 70, 70, 70, 70, 74, 74, 87, 87, 87, 87, 92, 92, 99, 99, 106, 106, 106, 106, 131, 131, 136, 136, 136, 136, 150, 150, 195, 195, 210, 210, 210, 210, 240, 240, 266, 266, 266, 266, 296, 296, 299, 299, 299, 299, 351, 351, 351, 351, 383, 383, 383, 383, 397, 397, 448, 448, 456, 456, 456, 456, 584, 584]}, "dispersion_cm-1": {"(ζ, 0, 0)": {"ζ = 0": [0, 0, 0, 47, 47, 64, 66, 72, 73, 73, 77, 78, 79, 79, 96, 103, 106, 106, 112, 112, 123, 125, 130, 130, 132, 140, 149, 149, 170, 177, 185, 187, 195, 211, 211, 223, 228, 228, 236, 250, 252, 266, 269, 288, 317, 317, 331, 331, 335, 346, 360, 360, 362, 365, 365, 409, 419, 419, 423, 425, 442, 448, 448, 493, 576, 583], "ζ = 3/4*": [47, 50, 53, 54, 63, 65, 67, 72, 73, 74, 81, 82, 85, 89, 91, 93, 102, 103, 105, 112, 114, 119, 120, 132, 135, 140, 145, 149, 152, 154, 174, 197, 200, 211, 217, 223, 229, 240, 251, 254, 255, 262, 271, 292, 304, 304, 327, 337, 343, 347, 350, 362, 368, 371, 391, 402, 406, 407, 422, 431, 436, 454, 472, 478, 580, 586], "ζ = 3/2": [43, 47, 55, 59, 61, 63, 64, 68, 73, 77, 79, 83, 83, 91, 95, 97, 98, 98, 112, 112, 119, 121, 127, 133, 134, 135, 137, 151, 153, 160, 173, 196, 196, 217, 218, 218, 226, 240, 243, 248, 255, 260, 277, 287, 299, 306, 326, 330, 346, 352, 358, 361, 370, 379, 390, 397, 400, 405, 415, 434, 452, 461, 461, 473, 579, 587]}, "(ζ, ζ, 0)": {"ζ = 0": [0, 0, 0, 47, 47, 64, 66, 72, 73, 73, 77, 78, 79, 79, 96, 103, 106, 106, 112, 112, 123, 125, 130, 130, 132, 140, 149, 149, 170, 177, 185, 187, 195, 211, 211, 223, 228, 228, 236, 250, 252, 266, 269, 288, 317, 317, 331, 331, 335, 346, 360, 360, 362, 365, 365, 409, 419, 419, 423, 425, 442, 448, 448, 493, 576, 583], "ζ = 1/3*": [40, 43, 46, 55, 62, 63, 68, 69, 73, 76, 79, 85, 87, 88, 88, 97, 98, 101, 109, 109, 114, 119, 121, 134, 135, 138, 149, 154, 157, 164, 174, 195, 200, 215, 219, 221, 222, 237, 240, 252, 257, 257, 275, 294, 299, 309, 328, 335, 340, 347, 355, 361, 369, 381, 384, 398, 400, 415, 416, 432, 442, 451, 463, 482, 578, 587], "ζ = 1/2": [43, 47, 55, 59, 61, 63, 64, 68, 73, 77, 79, 83, 83, 91, 95, 97, 98, 98, 112, 112, 119, 121, 127, 133, 134, 135, 137, 151, 153, 160, 173, 196, 196, 217, 218, 218, 226, 240, 243, 248, 255, 260, 277, 287, 299, 306, 326, 330, 346, 352, 358, 361, 370, 379, 390, 397, 400, 405, 415, 434, 452, 461, 461, 473, 579, 587]}, "(0, 0, ζ)": {"ζ = 0": [0, 0, 0, 47, 47, 64, 64, 73, 73, 74, 77, 78, 79, 79, 98, 103, 106, 106, 112, 112, 123, 125, 125, 130, 130, 140, 140, 149, 149, 177, 187, 189, 211, 211, 222, 223, 223, 228, 228, 236, 266, 266, 288, 288, 317, 317, 331, 331, 335, 346, 355, 360, 360, 365, 365, 419, 419, 423, 423, 425, 442, 448, 448, 506, 576, 583], "ζ = 3/4*": [39, 39, 56, 56, 64, 64, 70, 70, 70, 71, 75, 82, 82, 87, 95, 95, 100, 103, 112, 112, 119, 119, 128, 130, 130, 137, 142, 142, 142, 151, 191, 200, 205, 205, 221, 224, 224, 244, 244, 245, 262, 262, 268, 294, 294, 318, 318, 335, 335, 354, 354, 359, 375, 375, 395, 403, 403, 406, 424, 424, 428, 468, 468, 483, 581, 584], "ζ = 3/2": [62, 62, 62, 62, 70, 70, 70, 70, 74, 74, 87, 87, 87, 87, 92, 92, 99, 99, 106, 106, 106, 106, 131, 131, 136, 136, 136, 136, 150, 150, 195, 195, 210, 210, 210, 210, 240, 240, 266, 266, 266, 266, 296, 296, 299, 299, 299, 299, 351, 351, 351, 351, 383, 383, 383, 383, 397, 397, 448, 448, 456, 456, 456, 456, 584, 584]}}, "density_of_states": {"bin_width_cm-1": 40, "percent_of_modes": [1, 16, 16, 11, 4, 10, 7, 5, 8, 7, 7, 5, 1, 0, 3]}, "mean_frequency_cm-1": 228, "mean_frequency_by_element_cm-1": {"Ba": 101, "Hf": 153, "O": 326}, "debye_temperature_of_the_mean_frequency_K": 438, "widest_gap_cm-1": 70, "branch_groups": [{"branches": 64, "range_cm-1": [0, 506], "kinetic_energy_percent": {"O": 53, "Ba": 37}}, {"branches": 2, "range_cm-1": [576, 587], "kinetic_energy_percent": {"O": 100}}], "zero_point_energy_meV_per_atom": 42.4, "vibrational_free_energy_meV_per_atom": {"50 K": 42, "100 K": 38, "200 K": 21, "298 K": -5, "600 K": -127, "1000 K": -346}, "vibrational_entropy_J_per_K_mol_atoms": {"50 K": 3.7, "100 K": 10.4, "200 K": 21.6, "298 K": 29.9, "600 K": 46.2, "1000 K": 58.6}, "isochoric_heat_capacity_J_per_K_mol_atoms": {"50 K": 6.6, "100 K": 12.8, "200 K": 19.4, "298 K": 22.0, "600 K": 24.1, "1000 K": 24.6}, "isochoric_specific_heat_at_298_K_J_per_g_K": 0.293, "mean_on_site_force_constant_N_per_m": {"Ba": 103, "Hf": 332, "O": 113}, "rms_displacement_along_one_axis_at_298_K_Å": {"Ba": 0.096, "Hf": 0.07, "O": 0.099}, "rms_displacement_along_one_axis_at_0_K_Å": {"Ba": 0.038, "Hf": 0.029, "O": 0.063}, "rms_displacement_by_axis_at_298_K_Å": {"Ba": {"c": 0.093, "perpendicular to c": 0.097}, "Hf": {"c": 0.065, "perpendicular to c": 0.072}, "O": {"c": 0.095, "perpendicular to c": 0.101}}}, "structure": {"cell": {"a": 10.391, "c": 12.909}, "sites": [["Ba", "6a", 0, 0, 0.25], ["Ba", "18e", 0.3612, 0, 0.25], ["Hf", "6b", 0, 0, 0], ["O", "36f", 0.0229, 0.1762, 0.4043]], "relaxed_in": "r²SCAN", "starting_structure": "a calculated one from the Alexandria database"}, "ground_state": {"method": "r²SCAN", "program": "dft", "energy_above_hull_meV_per_atom": 58, "magnetic_order": "none"}, "notes_on_the_results": {"notes": ["The optical frequencies at Γ are without the shift of the longitudinal modes, which takes none above the highest.", "The zone's boundary is listed only where a wave doubles the cell. The softest mode there has 84% of its kinetic energy on Ba, and moves the atoms mostly perpendicular to c. Ba moves furthest."]}, "run_times": {"this_property": ["r²SCAN single point, 15 runs (22 atoms, 32 k-points): 21 to 58 s each on 4 vCPUs (AMD EPYC), summing to 11 min.", "r²SCAN single point, 42 runs (44 atoms, 16 k-points): 18 to 33 s each on 16 vCPUs (AMD EPYC), summing to 16 min.", "r²SCAN DFPT permittivity and Born charges with their ground state (22 atoms, 3×3×3 k-mesh, further k-points of its own for the field's response): 22 s on 16 vCPUs (AMD EPYC).", "phonopy, phonon spectrum and thermal properties from given force constants (22 atoms): 4 s on 4 vCPUs (AMD EPYC).", "phonopy, phonon density of states from given force constants (22 atoms): 3 s on 4 vCPUs (AMD EPYC).", "phonopy, phonon dispersion from given force constants (22 atoms): 2 s on 4 vCPUs (AMD EPYC).", "Together these used 5.1 vCPU-hours."]}}